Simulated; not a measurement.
{"formula": "MgCoO3", "space_group": "Pnma", "property": "magnetic ground state among collinear orders", "method": {"name": "r²SCAN+U (U = 2.3 eV on Co)", "program": "dft", "known_error": "On oxides and halides with a U in our tests, it told rightly whether a magnet has a net moment or is an antiferromagnet in 158 of 184, missed measured ordered moments by 0.3 μB on average, and gave an order to 10 of 11 that really have none. Its competing phases and elements may have used any of our builds. Put on one zero, their energies agreed within 0.13 meV per atom in nine of ten, but about one magnetic run in fifty ended in another state."}, "notes": ["The moments are spins alone, and a site's is that within a sphere whose radius is about 0.4 of its atom's shortest bond.", "In our tests on oxides, the gap in r²SCAN with a U missed measured ones by 0.5 eV on average, and was about as often too wide as too narrow."], "caution": "Some of these results are doubtful; see the notes after them.", "values": {"magnetic_order": "ferromagnetic", "kind_of_order_is_decided_in_this_method": true, "net_moment_μB_per_formula_unit": 1.0, "magnetisation_T": 0.27, "site_moments_μB": {"Co": 0.95}, "list_of_orders": [{"order": "parallel spins", "energy_meV_per_magnetic_atom": 0}, {"order": "spins opposed in 1/3 of the Co–Co pairs at 3.53 Å, all at 4.85 Å and all at 5.13 Å", "energy_meV_per_magnetic_atom": 1.5}, {"order": "spins opposed in 1/3 of the Co–Co pairs at 3.53 Å, all at 4.85 Å and none at 5.13 Å", "energy_meV_per_magnetic_atom": 2.9}, {"order": "spins opposed in 1/3 of the Co–Co pairs at 3.53 Å, none at 4.85 Å and all at 5.13 Å", "energy_meV_per_magnetic_atom": 3.1}, {"order": "spins opposed in all of the Co–Co pairs at 3.53 Å, none at 4.85 Å and none at 5.13 Å", "energy_meV_per_magnetic_atom": 13.8}]}, "structure": {"cell": {"a": 5.125, "b": 7.069, "c": 4.855}, "sites": [["Mg", "4c", 0.0719, 0.25, 0.4782], ["Co", "4a", 0, 0, 0], ["O", "4c", 0.448, 0.25, 0.6272], ["O", "8d", 0.1894, 0.5655, 0.6907]], "relaxed_in": "r²SCAN+U (U = 2.3 eV on Co)", "starting_structure": "a calculated one from the Alexandria database"}, "ground_state": {"method": "r²SCAN+U", "program": "dft", "energy_above_hull_meV_per_atom": 170}, "notes_on_the_results": {"notes": ["By their coarse meshes of k-points, the list's energies can be several meV off.", "Another structure of this formula, one from the Materials Project in space group P-1, lies 72 meV per atom below the crystal.", "The pairs that O bridges at over 140° are Co–O–Co at 3.53 Å (141°).", "This is the lowest state found from 23 collinear starts. The list's distances and energies, per Co, are from rougher runs with fewer k-points, on the structure relaxed from parallel spins. With the two compared states relaxed and with the full k-points, the best other state lies 1.4 meV per Co higher. The list leaves out further states, from +4.3 up.", "The electrons with a U may settle in several states, and this is the lowest that a search found in this cell."]}}